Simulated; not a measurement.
{"formula": "SiC", "crystal": "4H-SiC", "space_group": "P6_3mc", "property": "how much a point defect lowers the lattice thermal conductivity", "of": {"defect": "Se on C's site", "site": "2b (0.3333, 0.6667, 0.4381)", "charge": 0, "unpaired_electrons": 0, "guest's_distance_from_that_site_in_r²SCAN_Å": 0.12, "masses_amu": {"Se": 79.0, "C": 12.0}, "1e20_per_cm3_as_percent_of_the_atoms": 0.1}, "series": ["Defects on C's site in 4H-SiC, at a charge of 0, as scatterers of heat", "Se on C's site in 4H-SiC, at each charge, as a scatterer of heat", "Se on C's site in different crystals, at a charge of 0, as a scatterer of heat"], "method": {"programs": "VASP 6.6.1 for the forces, phono3py 4.13 for three-phonon scattering and the Boltzmann equation, FourPhonon 1.3 for four-phonon scattering, and our own scripts for the sum over the three lowest branches, isotope scattering (by Tamura's formula), relaxations, force constants and T-matrix", "steps": ["The defect's spin and starting structure were taken from a separate search of ours in VASP, among several structures.", "It was relaxed in r²SCAN in supercells of 72 and 256 sites, and from r²SCAN's structure in HSE06 and in PBEsol in 72, each at that method's own lattice constants. Since one k-point can distort a defect in the small supercell, r²SCAN relaxed it there with 3 symmetric ones, and the force that one alone then leaves was taken out of the other two methods' relaxations. Its distances and stretching constants are given for the large supercell in r²SCAN, and for the small one in the other two.", "In each of those, force constants were calculated for the guest and its first neighbours, and for any far-moved or spin-bearing atoms and their neighbours, by moves of ±0.02 Å, with symmetry used for equivalent atoms. In r²SCAN's small supercell that was done for the nearest 17 atoms, out to about the second neighbours, and every method takes the outer ones' part from there. HSE06 and PBEsol take the change from the small supercell to the large one from r²SCAN. Further out, to about 8 Å, the change in the force constants comes from the defect's strain and the pure crystal's third-order constants.", "Each phonon's rate of scattering is the T-matrix's, which holds to all orders for one defect in an endless crystal (after Mingo and others, 2010). It's averaged over the defect's orientations, multiplied by the concentration, and added to the phonon's other rates. A rate that is given for a frequency is a weighted mean over the phonons within about 12% of it, each scaled to it as the fourth power (or within about 20% and as the square, for the pure crystal's). So near a sharp resonance it can be far from the rate at that very frequency. Mass and bonds interfere, so their separate parts don't add up to the whole. A resonance here is a frequency at which one scattering channel's phase shift rises through an odd multiple of π/2, where that channel scatters as strongly as it can. It may be sharp or very broad, and is counted only if the shift goes on by at least 0.1π before it falls back. The shifts are found with the crystal's spectrum smoothed over about 0.2% of its highest frequency, so a resonance that needs a sharper feature of that spectrum, such as a flat band's edge, isn't counted. In 200 tests on coarser grids of frequencies and wavevectors, 96% gave the same result within 3%. In the others the lowest resonance moved by up to 60%, or was found on only one grid.", "The pure crystal was relaxed in each method, at 0 K and with no thermal expansion. HSE06's was relaxed in r²SCAN with the hybrid's change in the forces and stress added, as found in a supercell of 72 atoms.", "Its harmonic force constants come from moving each atom by ±0.02 Å, in r²SCAN in a supercell of 256 atoms. HSE06's and PBEsol's are those, plus the method's own difference from r²SCAN in 72 atoms. Each supercell has one k-point, away from Γ, and a cutoff of 420 eV. The dipoles' long-range part has VASP's Born charges in PBEsol, and the electronic permittivity in r²SCAN from our DFT code. It's multiplied by 1.02 in HSE06 and 0.92 in PBEsol, as fitted to their distant force constants.", "Its third- and fourth-order constants were fitted to the forces in small, randomly shaken supercells, in r²SCAN and in PBEsol. HSE06 has no fit of its own. It takes r²SCAN's, with the third order multiplied by 1.03, the ratio of the two methods' cubic forces in one shaken supercell.", "The conductivity is the lattice's alone, with three-phonon, four-phonon and natural isotope scattering, and is a mean over directions unless one is named. Relaxation times were summed over a mesh of 3,703 wavevectors, except in the three lowest branches, which our own script summed over 6,000 distinct ones that crowd towards Γ. There the three- and four-phonon rates are interpolated, with the three-phonon ones near Γ calculated on meshes two and four times as fine. For longer waves than were calculated, both are taken to fall as the square of the frequency. What the full solution of the Boltzmann equation adds to the relaxation times' result was taken from a mesh of 1,125 wavevectors, and the tunnelling between branches was added."], "known_error": "This method missed our pass mark against measurements at 300 K. For 11 impurities that give few free carriers, r²SCAN's added thermal resistivity is typically off by a factor of 1.6, either way, where the mark was 1.5. The worst three are off by 2.5 to 3, and the conductivity itself typically by 22%. Of 21 pairs of their samples that differ clearly, 15 are in the right order. A twelfth impurity gave no result. The change in the force constants is cut off beyond the nearest atoms, in every method alike. Against r²SCAN's own forces for a frozen sound wave, on ten dopants, that put the bonds' part of the scattering off by about 10% in the middle of the acoustic band, and by a typical factor of 1.5 (2.7 at worst) at the lowest frequencies tested, either way. Against published calculations of 12 defects, r²SCAN's added resistivity is within 40% for nine. For three shallow dopants it's about two to four times smaller than theirs, which we haven't explained."}, "results": {"r²SCAN": {"mean_conductivity_at_300_K_W_per_m_K": {"pure": 412, "1e17 per cm³": 410, "1e18 per cm³": 391, "1e19 per cm³": 305, "1e20 per cm³": 156, "1e21 per cm³": 54.7}, "defects_per_cm3_that_lower_it_by": {"a tenth": 2.3e+18, "half": 4.6e+19}, "with_1e20_defects_per_cm3": {"fall_at_300_K_percent": 62, "added_thermal_resistivity_at_300_K_m_K_per_kW": 4.0, "conductivity_at_300_K_with_part_of_the_scattering_W_per_m_K": {"the change of mass alone": 180, "the change of the bonds alone": 257}, "other_conductivities_W_per_m_K": {"across c, at 300 K": {"pure": 438, "with_defects": 159}, "along c, at 300 K": {"pure": 360, "with_defects": 151}, "at 200 K": {"pure": 898, "with_defects": 253}, "at 400 K": {"pure": 260, "with_defects": 117}, "at 600 K": {"pure": 150, "with_defects": 81.6}, "with boundaries that limit free paths to 20 nm, at 300 K": {"pure": 32.1, "with_defects": 23.3}, "with boundaries that limit free paths to 100 nm, at 300 K": {"pure": 93.8, "with_defects": 46.1}, "with boundaries that limit free paths to 1000 nm, at 300 K": {"pure": 233, "with_defects": 77.2}}, "below_which_half_of_the_heat_is_carried_by_relaxation_times_at_300_K": {"frequency_THz": {"pure": 5.1}, "free_path_nm": {"pure": 700}}, "mean_scattering_rates_of_phonons_at_300_K_per_ns": {"2 THz": {"by_the_defects": 0.64, "by_their_mass_alone": 0.47, "by_their_bonds_alone": 0.11, "in_the_pure_crystal": 1.9}, "3 THz": {"by_the_defects": 4.7, "by_their_mass_alone": 3.1, "by_their_bonds_alone": 0.64, "in_the_pure_crystal": 6.6}, "4 THz": {"by_the_defects": 32, "by_their_mass_alone": 15, "by_their_bonds_alone": 2.3, "in_the_pure_crystal": 6.6}, "6 THz": {"by_the_defects": 300, "by_their_mass_alone": 250, "by_their_bonds_alone": 21, "in_the_pure_crystal": 22}, "8 THz": {"by_the_defects": 120, "by_their_mass_alone": 110, "by_their_bonds_alone": 110, "in_the_pure_crystal": 30}, "12 THz": {"by_the_defects": 120, "by_their_mass_alone": 65, "by_their_bonds_alone": 91, "in_the_pure_crystal": 100}}}, "lowest_resonance": {"frequency_THz": 5.4}, "the_guest's_neighbours": [{"to": "3 Si", "distance_Å": 2.24, "stretching_constant_eV_per_Å2": 11.0}, {"to": "1 Si", "distance_Å": 2.47, "stretching_constant_eV_per_Å2": 3.0}], "C's_neighbours_in_the_pure_crystal": [{"to": "3 Si", "distance_Å": 1.88, "stretching_constant_eV_per_Å2": 10.3}, {"to": "1 Si", "distance_Å": 1.89, "stretching_constant_eV_per_Å2": 9.6}], "principal_stiffnesses_against_moving_that_atom_alone_eV_per_Å2": {"Se": [16.1, 22.1, 22.2], "C in the pure crystal": [25.0, 25.5, 25.5]}}, "HSE06": {"mean_conductivity_at_300_K_W_per_m_K": {"pure": 454, "1e17 per cm³": 450, "1e18 per cm³": 426, "1e19 per cm³": 324, "1e20 per cm³": 163, "1e21 per cm³": 56.3}, "defects_per_cm3_that_lower_it_by": {"a tenth": 1.9e+18, "half": 4e+19}, "with_1e20_defects_per_cm3": {"fall_at_300_K_percent": 64, "added_thermal_resistivity_at_300_K_m_K_per_kW": 3.9, "conductivity_at_300_K_with_part_of_the_scattering_W_per_m_K": {"the change of mass alone": 190, "the change of the bonds alone": 272}, "other_conductivities_W_per_m_K": {"across c, at 300 K": {"pure": 482, "with_defects": 166}, "along c, at 300 K": {"pure": 396, "with_defects": 157}, "at 200 K": {"pure": 973, "with_defects": 259}, "at 400 K": {"pure": 287, "with_defects": 123}, "at 600 K": {"pure": 165, "with_defects": 86.0}, "with boundaries that limit free paths to 20 nm, at 300 K": {"pure": 33.0, "with_defects": 23.9}, "with boundaries that limit free paths to 100 nm, at 300 K": {"pure": 98.2, "with_defects": 47.4}, "with boundaries that limit free paths to 1000 nm, at 300 K": {"pure": 251, "with_defects": 79.3}}, "below_which_half_of_the_heat_is_carried_by_relaxation_times_at_300_K": {"frequency_THz": {"pure": 5.1}, "free_path_nm": {"pure": 820}}, "mean_scattering_rates_of_phonons_at_300_K_per_ns": {"2 THz": {"by_the_defects": 0.66, "by_their_mass_alone": 0.47, "by_their_bonds_alone": 0.12, "in_the_pure_crystal": 1.8}, "3 THz": {"by_the_defects": 4.9, "by_their_mass_alone": 3.1, "by_their_bonds_alone": 0.69, "in_the_pure_crystal": 6.0}, "4 THz": {"by_the_defects": 34, "by_their_mass_alone": 15, "by_their_bonds_alone": 2.5, "in_the_pure_crystal": 5.9}, "6 THz": {"by_the_defects": 280, "by_their_mass_alone": 240, "by_their_bonds_alone": 23, "in_the_pure_crystal": 20}, "8 THz": {"by_the_defects": 120, "by_their_mass_alone": 110, "by_their_bonds_alone": 120, "in_the_pure_crystal": 30}, "12 THz": {"by_the_defects": 120, "by_their_mass_alone": 64, "by_their_bonds_alone": 92, "in_the_pure_crystal": 91}}}, "lowest_resonance": {"frequency_THz": 5.4}, "the_guest's_neighbours": [{"to": "3 Si", "distance_Å": 2.23, "stretching_constant_eV_per_Å2": 11.8}, {"to": "1 Si"}], "C's_neighbours_in_the_pure_crystal": [{"to": "3 Si", "distance_Å": 1.88, "stretching_constant_eV_per_Å2": 10.8}, {"to": "1 Si", "distance_Å": 1.89, "stretching_constant_eV_per_Å2": 10.1}], "principal_stiffnesses_against_moving_that_atom_alone_eV_per_Å2": {"Se": [16.4, 22.5, 22.5], "C in the pure crystal": [25.8, 26.3, 26.3]}}, "PBEsol": {"mean_conductivity_at_300_K_W_per_m_K": {"pure": 415, "1e17 per cm³": 411, "1e18 per cm³": 383, "1e19 per cm³": 288, "1e20 per cm³": 146, "1e21 per cm³": 50.8}, "defects_per_cm3_that_lower_it_by": {"a tenth": 1.4e+18, "half": 3.7e+19}, "with_1e20_defects_per_cm3": {"fall_at_300_K_percent": 65, "added_thermal_resistivity_at_300_K_m_K_per_kW": 4.4, "conductivity_at_300_K_with_part_of_the_scattering_W_per_m_K": {"the change of mass alone": 174, "the change of the bonds alone": 227}, "other_conductivities_W_per_m_K": {"across c, at 300 K": {"pure": 440, "with_defects": 148}, "along c, at 300 K": {"pure": 363, "with_defects": 141}, "at 200 K": {"pure": 888, "with_defects": 230}, "at 400 K": {"pure": 262, "with_defects": 110}, "at 600 K": {"pure": 151, "with_defects": 77.2}, "with boundaries that limit free paths to 20 nm, at 300 K": {"pure": 31.6, "with_defects": 23.2}, "with boundaries that limit free paths to 100 nm, at 300 K": {"pure": 92.0, "with_defects": 45.6}, "with boundaries that limit free paths to 1000 nm, at 300 K": {"pure": 230, "with_defects": 73.9}}, "below_which_half_of_the_heat_is_carried_by_relaxation_times_at_300_K": {"frequency_THz": {"pure": 4.9}, "free_path_nm": {"pure": 850}}, "mean_scattering_rates_of_phonons_at_300_K_per_ns": {"2 THz": {"by_the_defects": 0.87, "by_their_mass_alone": 0.55, "by_their_bonds_alone": 0.19, "in_the_pure_crystal": 2.2}, "3 THz": {"by_the_defects": 7.9, "by_their_mass_alone": 3.7, "by_their_bonds_alone": 1.1, "in_the_pure_crystal": 6.0}, "4 THz": {"by_the_defects": 110, "by_their_mass_alone": 19, "by_their_bonds_alone": 4.8, "in_the_pure_crystal": 5.8}, "6 THz": {"by_the_defects": 140, "by_their_mass_alone": 270, "by_their_bonds_alone": 87, "in_the_pure_crystal": 23}, "8 THz": {"by_the_defects": 110, "by_their_mass_alone": 85, "by_their_bonds_alone": 120, "in_the_pure_crystal": 35}, "12 THz": {"by_the_defects": 110, "by_their_mass_alone": 69, "by_their_bonds_alone": 92, "in_the_pure_crystal": 100}}}, "lowest_resonance": {"frequency_THz": 4.5}, "the_guest's_neighbours": [{"to": "3 Si", "distance_Å": 2.24, "stretching_constant_eV_per_Å2": 10.8}, {"to": "1 Si"}], "C's_neighbours_in_the_pure_crystal": [{"to": "3 Si", "distance_Å": 1.88, "stretching_constant_eV_per_Å2": 10.4}, {"to": "1 Si", "distance_Å": 1.9, "stretching_constant_eV_per_Å2": 9.7}], "principal_stiffnesses_against_moving_that_atom_alone_eV_per_Å2": {"Se": [15.4, 20.2, 20.2], "C in the pure crystal": [23.9, 24.5, 24.5]}}}, "structure": {"host": {"cell_in_Å": {"r²SCAN": {"a": 3.076, "c": 10.071}, "HSE06": {"a": 3.069, "c": 10.048}, "PBEsol": {"a": 3.079, "c": 10.08}}, "sites_in_r²SCAN": [["Si", "2a", 0.0, 0.0, 0.0], ["Si", "2b", 0.3333, 0.6667, 0.25], ["C", "2a", 0.0, 0.0, 0.1874], ["C", "2b", 0.3333, 0.6667, 0.4381]], "starting_structure": "a calculated one from the Alexandria database"}, "the_guest's_place_in_r²SCAN_as_fractions_of_the_cell": [0.313, 0.689, 0.443], "nearby_atoms_in_r²SCAN_in_Å_from_the_guest_with_x_along_a_and_y_in_the_plane_of_a_and_b": [["Se", 0.0, 0.0, 0.0], ["Si", 0.1, -2.12, 0.68], ["Si", 1.89, 0.97, 0.68], ["Si", 0.1, -0.06, -2.24], ["Si", -2.01, 1.16, 0.83], ["C", -1.43, 2.67, -0.08], ["C", -3.03, -0.1, -0.08], ["C", -1.42, 0.82, 2.55], ["C", -1.46, 0.84, -2.63], ["C", 1.66, 2.64, -0.05], ["C", -1.46, -2.76, -0.05], ["C", 0.1, -1.87, 2.51], ["C", 1.66, 0.84, 2.51], ["C", 0.1, -1.86, -2.62], ["C", 1.66, 0.84, -2.62], ["C", 1.66, -2.76, -0.05], ["C", 3.22, -0.06, -0.05]]}, "notes": {"on all the methods": ["These values are for this defect alone, spread at random, with no clusters or precipitates. The higher concentrations may be far more than the crystal can dissolve.", "Spin–orbit coupling is left out.", "In r²SCAN, the added resistivity at 1e20 per cm³ changes by 3.4% without the finest mesh of wavevectors, by relaxation times, and by 0.57% if the second neighbours' own force constants come from the strain alone.", "In the small supercell, one k-point leaves a force of up to 0.15 eV/Å in r²SCAN on the structure that was relaxed with several. So the defect feels its periodic images strongly there, and the other methods' differences from r²SCAN are less sure.", "The pure crystal's own force constants and scattering rates were calculated once beforehand, in 392 core-hours, which the runs below leave out."], "on r²SCAN": ["Left free, it lost some of the symmetry of r²SCAN's structure in the small supercell, but gained only 3 meV by that. The single k-point lacks that symmetry too and is the likely cause, so it was relaxed again with the symmetry held, and that is the structure used."]}, "run_times": ["r²SCAN relaxation in VASP, 3 runs (72 to 256 atoms): 664 to 1,747 s each on 32 vCPUs (AMD EPYC, Intel Xeon).", "r²SCAN relaxation in VASP (72 atoms): 65 s on 16 vCPUs (AMD EPYC).", "r²SCAN force constants in VASP (72 atoms): 2,598 s on 16 vCPUs (AMD EPYC).", "the change in the force constants, and the supercell's stability, 4 runs: 1 to 2 s each on 4 vCPUs (AMD EPYC, Intel Xeon).", "r²SCAN force constants in VASP, 6 runs (256 atoms): 1,950 to 3,270 s each on 32 vCPUs (AMD EPYC, Intel Xeon).", "the T-matrix, and the Boltzmann equation in phono3py, 3 runs: 245 to 402 s each on 16 vCPUs (AMD EPYC, Intel Xeon).", "the scattering's phase shifts, for any resonances, 3 runs: 64 to 103 s each on 16 vCPUs (AMD EPYC, Intel Xeon).", "HSE06 relaxation in VASP (72 atoms): 203 s on 16 vCPUs (AMD EPYC).", "HSE06 force constants in VASP, 2 runs (72 atoms): 535 to 1,948 s each on 16 vCPUs (AMD EPYC, Intel Xeon).", "PBEsol relaxation in VASP (72 atoms): 87 s on 16 vCPUs (Intel Xeon).", "PBEsol force constants in VASP (72 atoms): 635 s on 16 vCPUs (AMD EPYC)."]}